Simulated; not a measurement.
{"formula": "VCrNiIr", "space_group": "Pmmm", "property": "Mössbauer parameters", "of": {"nucleus": "193Ir"}, "method": {"name": "r²SCAN", "program": "dft", "known_error": "These runs use the DFT code's usual PAW data, as the ground state did."}, "notes": ["The hyperfine field rests on the calculated magnetic order, leaves out its orbital and dipolar parts, which can be as large, and isn't given as a value. It has hardly been tested at this nucleus, and may be several times off.", "Spin–orbit coupling is left out, which can move the gradients at and beside Ir. In our tests it moved some heavy elements' by next to nothing, and Bi's in Bi₂Se₃ by over half.", "The gradients are those of the magnetic state, whose order, uneven filling of the orbitals or slight distortion can give a site a gradient or an asymmetry that the structure's symmetry forbids.", "The remaining notes are on the crystal's structure and ground state.", "r²SCAN puts the magnetic metals Cr, Fe and Co too low in energy beside many of their compounds, so one that has been made can seem unstable, most of all where that element is among its competing phases.", "r²SCAN can give a metal moments that are too large, or that the real one lacks, and can choose the wrong order."], "structure": {"cell": {"a": 3.636, "b": 3.749, "c": 3.699}, "sites": [["V", "1a", 0, 0, 0], ["Cr", "1f", 0.5, 0.5, 0], ["Ni", "1g", 0, 0.5, 0.5], ["Ir", "1d", 0.5, 0, 0.5]], "relaxed_in": "r²SCAN", "starting_structure": "a calculated one from the Alexandria database"}, "values": {"sites": {"Ir": {"isomer_shift_mm_per_s": 1.73, "quadrupole_splitting_mm_per_s": -0.8, "Vzz_1e21_V_per_m2": -4.98, "asymmetry": 0.48, "Vzz_axis": "along b", "contact_hyperfine_field_T": null}}}, "ground_state": {"method": "r²SCAN", "program": "dft", "energy_above_hull_meV_per_atom": 57, "magnetic_order": "ferrimagnetic"}, "notes_on_the_results": {"notes": ["The parameters are for atoms at rest. Velocities are for the γ ray of 73 keV. The splitting has the sign of eQVzz, for the ground level's tabulated quadrupole moment Q of +751 mb (Stone, IAEA, INDC(NDS)-0833, 2021).", "At Ir the calculation gives a contact hyperfine field of −31.6 T, counted as positive along the crystal's net spin moment.", "By Löwdin's projections in the DFT code, Ir's d orbitals hold 7.99 electrons, and dxy + dx²−y² − (dxz + dyz)/2 − dz² is −0.02, with z along the axis of Vzz. These counts move charge from anions to cations, so they compare only between sites with like neighbours, and to about 0.03 electron. A positive imbalance makes Vzz more positive, but uneven p orbitals, which aren't counted, often outweigh it.", "The isomer shift is against Ir metal, from the density at the nucleus by a straight line that is fitted to the measured shifts of 7 sites. So few sites make the known error itself unsure, and five of them are complex ions, which we calculated in salts of our own choice."]}, "run_times": {"this_property": ["r²SCAN single point with electric field gradients (4 atoms, 19,404 k-points, spin-polarised): 2.2 min on 16 vCPUs (Intel Xeon).", "r²SCAN single point with electric field gradients on a coarser k-mesh as a check (4 atoms, 7,680 k-points, spin-polarised): 2.6 min on 16 vCPUs (Intel Xeon).", "r²SCAN single point (4 atoms, 4,056 k-points, spin-polarised): 62 s on 16 vCPUs (AMD EPYC).", "Together these used 93 vCPU-minutes."]}}